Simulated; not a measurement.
{"formula": "BaSbTeO6", "space_group": "P312", "property": "relaxed structure and formation energy", "method": {"name": "r²SCAN", "program": "our DFT code", "known_error": "On oxides and halides in our tests, it missed measured formation enthalpies by 0.07 eV per atom and volumes by 1% on average. Its competing phases and elements may have used any of our builds. Put on one zero, their energies agreed within 0.13 meV per atom in nine of ten, but about one magnetic run in fifty ended in another state."}, "notes": ["A learned potential took the relaxation's first steps, and DFT finished it. No distortion of lower symmetry was looked for, except any that an order of spins or orbitals brings, so the crystal may be unstable against one.", "The values with spin–orbit coupling rest on a further run, with no atom moved and the spins started along c. All the others leave it out. In our tests on six compounds, our DFT code and VASP differed by 0.01 eV per atom on average in the coupling's effect on the formation energy.", "The hull is built from a list of measured and predicted phases of these elements, in the same method. Most of those were relaxed by a learned potential and then loosely by DFT, which in a few left the potential's cell as it was.", "The states at the Fermi level are averaged over about 0.1 eV.", "The formation energy is relative to bcc Ba, rhombohedral Sb, trigonal Te and O₂ molecules.", "Our list of phases has no other structure of this formula, so none was compared.", "Without a U, r²SCAN can turn an insulating oxide or halide with moments into a metal.", "r²SCAN can give a metal moments that are too large, or that the real one lacks, and can choose the wrong order.", "By the formula's charges, its Sb or Te has a partly filled s shell, so in the real crystal those ions may split into two valences, and have no moments. In our tests the lowest forms of BaBiO₃, SrBiO₃ and BiO₂ had two Bi sites and no moments."], "caution": "Some of these results are doubtful; see the notes after them.", "values": {"formation_energy_eV_per_atom": -1.747, "energy_above_hull_meV_per_atom": 130, "cohesive_energy_eV_per_atom": 4.4, "band_gap_eV": 0.0, "states_at_fermi_level_per_eV_per_atom": 0.32, "unenhanced_sommerfeld_coefficient_mJ_per_K2_per_mol_of_atoms": 0.76, "density_g_per_cm3": 5.42, "volume_Å3_per_atom": 16.43, "magnetic_order": "ferromagnetic", "kind_of_order_is_decided_in_this_method": false, "net_moment_μB_per_formula_unit": 0.66, "formation_energy_with_spin_orbit_eV_per_atom": -1.735, "band_gap_with_spin_orbit_eV": 0.0, "states_at_fermi_level_with_spin_orbit_per_eV_per_atom": 0.32, "dimensions_of_bonding": 3, "is_polar": false, "nearest_neighbours_Å": {"Sb–O": 2.0, "Te–O": 2.06, "Ba–O": 2.73}, "neighbours": {"Ba": "6 O at 2.73 Å [BaO₆ octahedron, angles 83 to 98°]", "Sb": "6 O at 2.00 Å [SbO₆ octahedron, angles 80 to 99°]", "Te": "6 O at 2.06 Å [TeO₆ octahedron, angles 77 to 99°]", "O": "1 Sb at 2.00 Å, 1 Te at 2.06 Å (Sb–O–Te 101°) and 1 Ba at 2.73 Å"}, "lowest_mixture_of_other_formulas": [{"formula": "BaSb2O6", "space_group": "P-31m", "share_of_atoms": 0.5, "formation_energy_eV_per_atom": -2.075, "structure_is_from": "the Materials Project"}, {"formula": "BaTe2O6", "space_group": "Cmcm", "share_of_atoms": 0.5, "formation_energy_eV_per_atom": -1.68, "structure_is_from": "the Materials Project"}], "energy_above_that_mixture_meV_per_atom": 130}, "structure": {"cell": {"a": 5.444, "c": 5.76}, "sites": [["Ba", "1a", 0, 0, 0], ["Sb", "1d", "1/3", "2/3", 0.5], ["Te", "1f", "2/3", "1/3", 0.5], ["O", "6l", 0.0079, 0.3901, 0.6963]], "relaxed_in": "r²SCAN", "before_relaxation": {"source": "a calculated one from the Alexandria database", "space_group": "P312", "cell": {"a": 5.51, "c": 5.822}, "sites": [["Ba", "1a", 0, 0, 0], ["Sb", "1d", "1/3", "2/3", 0.5], ["Te", "1f", "2/3", "1/3", 0.5], ["O", "6l", 0.0061, 0.3915, 0.6973]]}}, "notes_on_the_results": {"notes": ["Through its 6 O, Ba shares corners with 6 Sb and 6 Te. Through its 6 O, Sb shares edges with 3 Te, and corners with 6 Ba. Through its 6 O, Te shares edges with 3 Sb, and corners with 6 Ba.", "The magnetic order is undecided, since no order with opposed spins was tried."]}, "run_times": {"relaxation_and_ground_state": ["The learned potential PET-MAD, first guess at the structure, which DFT may not use (9 atoms): 14 s on 4 vCPUs (AMD EPYC).", "Our DFT code, r²SCAN single point, 5 runs (9 atoms): from 9 s (150 k-points, light settings) to 27 s (9×9×9 k-mesh) on 4 vCPUs (AMD EPYC), summing to 81 s.", "Our DFT code, r²SCAN single point (9 atoms, 9×9×9 k-mesh, spin-polarised): 16 s on 16 vCPUs (AMD EPYC).", "Our DFT code, r²SCAN relaxation, 2 runs (9 atoms, 7×7×7 k-mesh, 5 steps): 9 s and 22 s (spin-polarised) on 16 vCPUs (AMD EPYC).", "Our DFT code, r²SCAN single point with band energies, 2 runs (9 atoms, 9×9×9 k-mesh, spin-polarised): 17 s (bands at 15 k-points) and 24 s (bands at 193 k-points) on 16 vCPUs (AMD EPYC).", "Our DFT code, r²SCAN single point with density of states (9 atoms, 135 k-points, 1,080-point k-mesh for the density of states, spin-polarised): 14 s on 16 vCPUs (AMD EPYC).", "Our DFT code, r²SCAN+SOC single point with density of states (9 atoms, 135 k-points, 1,080-point k-mesh for the density of states): 42 s on 16 vCPUs (AMD EPYC).", "Together these used 45 vCPU-minutes."]}}